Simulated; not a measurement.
{"formula": "Ho2Be2SiO7", "space_group": "P-42_1m", "property": "refractive index and optical absorption", "method": {"name": "r²SCAN by independent particles, moved to HSE06's gap, without excitons, local fields, phonons or spin–orbit coupling", "program": "our DFT code"}, "notes": ["The 4f electrons of Ho are held in the core, so every transition from or to them is missing, and the real crystal can absorb light below these onsets.", "The onsets share the error of HSE06's gap. In our tests on 19 crystals other than halides to which it gave over 6 eV, HSE06 missed the measured gap, mostly an edge of absorption, by 0.65 eV on average, and was usually too narrow.", "The remaining notes are on the crystal's structure and ground state.", "Ho is calculated as trivalent, with its 4f electrons held in the core, so their moment and levels are left out. Its PAW file is pslibrary's, regenerated with an added f projector that was set by agreement with VASP.", "The gap in r²SCAN is usually too narrow, but the 4f levels that are left out, above all Pr's and Tb's, can really lie inside a wide gap, and make the real one narrower still."], "structure": {"cell": {"a": 7.25, "c": 4.73}, "sites": [["Ho", "4e", 0.1586, 0.6586, 0.4923], ["Be", "4e", 0.3628, 0.8628, 0.0415], ["Si", "2a", 0, 0, 0], ["O", "2c", 0, 0.5, 0.8172], ["O", "4e", 0.3585, 0.8585, 0.7079], ["O", "8f", 0.0818, 0.1623, 0.7984]], "relaxed_in": "r²SCAN", "starting_structure": "a measured one from the Crystallography Open Database"}, "values": {"refractive_index_at_long_wavelengths": 1.79, "electronic_permittivity": 3.22, "refractive_index_at_589_nm": 1.81, "refractive_index_at_589_nm_by_polarisation": {"across c": 1.82, "along c": 1.79}, "birefringence_at_long_wavelengths": 0.03, "birefringence_at_589_nm": 0.032, "abbe_number": 67, "onset_of_direct_absorption_at_1_per_μm_eV": 6.93, "onset_above_band_gap_eV": 0.03, "onset_of_direct_absorption_at_10_per_μm_eV": 7.8, "direct_absorption_at_589_nm_per_μm": 0, "efficiency_of_an_ideal_solar_cell_0.5_μm_thick_by_direct_absorption_percent": 0.0}, "ground_state": {"method": "r²SCAN", "program": "our DFT code", "energy_above_hull_meV_per_atom": 0, "magnetic_order_without_4f_moments": "none"}, "notes_on_the_results": {"notes": ["Every transition is moved up by 1.06 eV, which makes the least direct gap 6.92 eV, as in HSE06. That is also its band gap, to within 0.02 eV.", "The transition across r²SCAN's least direct gap, at Γ, is allowed: its Kane energy 2|p|²/m is 4.25 eV, as a mean over polarisations (6.4 across c and 0.00 along c). That is summed over the 2 transitions within about 0.03 eV of the lowest.", "Some polarisation reaches 1 per μm at 6.92 eV, and at 7.26 eV all of them do, a spread of 0.34 eV. By axis, it is first reached at 6.92 eV across c and 7.26 eV along c.", "Up to 14 eV, the mean ε₂, smoothed, has a peak of 5.8 at 10.9 eV."], "on_the_method": {"known_error": "We have no test with 4f electrons held in the core, and in our tests on 54 other crystals with direct gaps over 1.2 eV, it missed the refractive index measured below the gap by 3% on average."}}, "run_times": {"this_property": ["Our DFT code, HSE06 single point with band energies (24 atoms, 36 k-points, bands at 4 k-points): 1.7 min on 16 vCPUs (AMD EPYC).", "Our DFT code, r²SCAN single point with independent-particle optics, 2 runs (24 atoms, 72 k-points): 35 s (1 k-point for the optics, 64 empty bands) and 5.8 min (84 empty bands) on 4 vCPUs (AMD EPYC).", "Together these used 53 vCPU-minutes."]}}